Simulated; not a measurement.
{"film": "amorphous Sn–Zn oxide (Sn:Zn = 1:1)", "defect": "one H in an oxygen vacancy", "method": "Plane-wave PAW DFT in our DFT code, at the one k-point (¼, ¼, ¼) and at the film's own fixed lattice. r²SCAN found the structures, with the middle of a smooth cutoff at 330 eV in the searches and then at 540 eV. HSE06, DD-PBE0 and HISS are single points at those structures, at 510 eV. DD-PBE0 has 1/ε∞ = 0.263 of exact exchange, by the film's calculated ε∞, and HISS is a double range-separated hybrid. An even number of electrons was relaxed without spin, and then tested for a lower magnetic state in r²SCAN, but in the hybrids only at saddles with a narrow gap. \"HSE06, relaxed\" is no single point, but has each structure converged again in HSE06. At each charge DFT relaxed starting structures about the site, and for a full shell that stayed there a learned potential proposed more. The lowest form at the site was taken, which needn't be the lowest in the cell. Where hops were searched, it then settled, step by step, into any lower minimum that it reaches with its electrons kept, either over less than 0.2 eV or, if that minimum is no hop away, by a way no higher than its lowest hop. Values are for the settled form unless they say otherwise. Only forms with the H on metal were searched, and a hydroxyl beside trapped electrons may lie lower, as one did by 1.1 eV in r²SCAN in a cell of amorphous SnO₂. Further electrons count as the defect's if a metal within 4.2 Å of the H has a good share of them, so their trap may be a new bond beside it. Some starts at −1 moved metals, an O or the H by 1 to 3 Å to make room for one, and how fast such a form arises is unknown. The learned potential followed up only the first round of those starts, and only where that gave a new or lower form. A formation energy has the Fermi level at the conduction edge, counts O from ½O₂ and H from ½H₂ at rest, and has Kumagai and Oba's correction for a charge's images. A level (q/q′) is the Fermi level at which those charges tie. Levels are counted from the same method's conduction edge in the perfect cell, with its atoms at rest, so a negative one is in the gap and a positive one in the band. A hop moves an O or H by over 1.5 Å to another site, or changes what an H is bonded to. It keeps any trapped electrons at every minimum and saddle on its way, and in r²SCAN has a barrier back of at least 0.15 eV. Its barrier is r²SCAN's highest saddle over the start, with no zero-point energy or correction for images. Where it has several, those within 0.1 eV of that one were tested too, and some lower ones, as where its prefactor is large. Its rate adds the waiting time over any of them that lengthens the wait by a quarter or more in some method. An untested one may still be the slowest. A rate is along that one way, and counts no time in any minimum but the start. A hop's end may fall further. A single hop may be undone, so these aren't the activation energies of diffusion. Rates are from harmonic transition-state theory with quantum modes and no thermal expansion, times Skodje and Truhlar's tunnelling factor for a parabolic barrier. A prefactor is one saddle's rate divided by exp(−barrier/kT), so it includes the zero-point energy, which the barrier leaves out. Every method's rate has r²SCAN's prefactor, in which any other mode within 15 cm⁻¹ of zero counts as 15. A site that has no such form, as one that traps nothing, has no value. A hop is a site's lowest of its sort in r²SCAN, even where the defect would sooner ionise. A site has no value where none of that sort was converged, and may have none where its search suggests a lower one, so those that have one needn't be typical. Nor has it one in a method in which the hop is shallow, with a filled level at its start or a counted saddle over the conduction edge or within 0.3 eV of it. Two sites of a cell that give the same values, as where they lead to one form, count once. Each quantity is over the sites that have it in all the methods shown, and a method that lacks over a fifth of its sites isn't shown. Sites are grouped by the metals about the vacant site, the hydroxyl's O or the hydride, and for a level about the O that was taken out.", "film's_making": "The film is modelled by 6 cubic and periodic cells of 155 atoms, with no surface and no hydrogen of their own. They're fully oxidised (Sn at +4, Zn at +2), so no cation dopes them, and they have no carriers. A learned potential cooled each from a melt, at 30 K/ps from 1,900 to 700 K, at no pressure. Its cations began mixed at random, and cells so small can't show whether they would separate. r²SCAN relaxed the cells to zero pressure, though a cube keeps a shear stress, mostly of 1 to 2 GPa, and aged them: it put a vacancy (neutral, and +2) or a proton at each O, or a hydride beside each metal atom, relaxed, undid that and relaxed again, and kept forms that were over 0.04 eV lower with no O–O or metal–metal bond. A wider search can still find lower ones. A sputtered or ALD film isn't made so, and its structure may differ.", "known_errors": {"levels": "A random sample of defects was repeated, across some tens of amorphous oxides of In or Sn with various other cations. At the same structures, 34 r²SCAN levels differed in VASP by 0.03 eV, and 70 formation energies by 0.05 (root mean squares; 2 and 4% of the gap). From each method's conduction edge, 136 levels lay on average 0.53 eV higher in r²SCAN than in the RPA with G₀W₀'s edge, and 0.38 higher in HSE06 (20 and 14% of G₀W₀'s gap). DD-PBE0's and HISS's differed from the RPA's by 2 and 4% of it (root mean squares), though their gaps are 19 and 23% wider. None of those was a one-electron level, or that of a hydroxyl's own search. The following tests are of the same methods in amorphous In–Ga–Zn oxides, and not in this film. At 34 sites r²SCAN's search was repeated with twice the effort and another seed. Of their 60 forms, 49 kept their energy within 0.05 eV. Seven came out lower, by up to 0.4 eV (about 30% of r²SCAN's gap), and four higher, by up to 0.75. Forms in five compositions were relaxed again in cells eight times as large, in r²SCAN at the lower cutoff and with no new search. Some bare vacancies then gave their electrons to the band, and fell by 0.4 to 1.5 eV (30% of r²SCAN's gap or more), so the small cell can hold forms that a film wouldn't. They were all three neutral ones whose filled level lay within 0.3 eV of the conduction edge, three of 13 from there to 0.7, and seven of nine at +1 within 0.6, but none of 13 deeper forms. With electrons kept at the defect, 39 levels moved by 0.05 eV (root mean square; 4% of that gap), and 81 formation energies by 0.06, but 20 others, in which more than five atoms move over 0.5 Å, by 0.18 (15%). Those tests were made before starts that rearrange the film were added at −1. With about twice the starts, that form's energy then stayed within 0.05 eV at 11 of 16 sites, fell at two, by up to 0.7 eV (about half of r²SCAN's gap), and rose at three, by up to 0.5. In cells eight times as large, 20 forms with two electrons trapped beside one H were relaxed again too. Five of the nine whose filled level lay over r²SCAN's conduction edge or within 0.3 eV of it gave them to the band, but none of 11 deeper ones. With their electrons kept, their levels moved by 0.05 eV (root mean square; 3% of r²SCAN's gap).", "hops": "A random sample of defects was repeated, across some tens of amorphous oxides of In or Sn with various other cations. At the same structures, 55 r²SCAN barriers differed in VASP by 0.04 eV (root mean square; 5% of their mean). Against the RPA at the same structures, 227 barriers differed by 14% of their mean in r²SCAN, 8% in HSE06, 7% in DD-PBE0 and 18% in HISS (root mean squares). On average r²SCAN's were 7% lower, and HISS's 7% higher. The following tests are of the same methods in amorphous In–Ga–Zn oxides, and not in this film. At 34 sites r²SCAN's search was repeated with twice the effort and another seed. Of their 50 lowest barriers, 37 stayed within 0.05 eV. The rest moved by a median of 24%, and three several-fold, mostly as the defect began in another form. At the full cutoff and with opposite finite differences, 12 hops' r²SCAN prefactors moved by 0.08 of a decade (root mean square; 20%), but the harmonic approximation itself wasn't tested. Converged again in cells eight times as large, in r²SCAN at the lower cutoff, 61 barriers moved by 0.10 eV (root mean square; 12% of their mean), and most where the defect rearranges the film widely. Nine more had saddles whose filled level lay over r²SCAN's conduction edge or within 0.3 eV of it, and at least four of those ionised. Even with their electrons kept at the defect, the nine fell by 25% on average (17% in HSE06 at those structures), and two by over 75%."}, "lab_check": {"levels": "Nothing that this method gives for defects in this film has been checked against measurements. Against six measured amorphous oxides with Sn or Mg, HSE06's gaps were on average 31% too narrow, and HISS's and DD-PBE0's 12 and 15% off (root mean squares). What follows is of the same method in oxides of In, Ga and Zn alone. We found no measured thermodynamic level or formation energy of this defect in an amorphous film, so those and their trends with composition are unchecked. In crystalline ZnO, r²SCAN makes H on an O site a shallow donor, as is observed. Five of hydrogen's harmonic wavenumbers in crystalline ZnO and In₂O₃ were 5.3% from measured ones in r²SCAN (root mean square, with the stretches' anharmonicity taken out), which just misses our bar of 5%. This defect's two were 8% low and 5% high. HSE06's gap of amorphous InGaZnO₄ is 21% under measured ones, and DD-PBE0's and HISS's are 8 to 9% over.", "hops": "Nothing that this method gives for defects in this film has been checked against measurements. Against six measured amorphous oxides with Sn or Mg, HSE06's gaps were on average 31% too narrow, and HISS's and DD-PBE0's 12 and 15% off (root mean squares). What follows is of the same method in oxides of In, Ga and Zn alone. We found no measured barrier or rate that is known to be this defect's, so these values are unchecked. Models of films' anneals and transistors' drift that were built on like calculations have missed their tests against measurements."}, "density_g/cm³": 6.2, "sites": "12 in 6 cells, each chosen at random, apart from its cell's others", "of_which_are_in_a_lower_form_of_their_cell,_to_which_the_defect_led,_and_needn't_be_typical": 1, "mean_gap_eV": {"r²SCAN": 1.21, "HSE06": 2.32, "DD-PBE0": 3.14, "HISS": 3.26, "HSE06, relaxed": 2.4}, "sites_that_trap_no_further_electrons_in_r²SCAN,_which_alone_searched_them": 0, "other_sites_by_their_stable_charge_at_the_conduction_edge,_before_any_hop": {"r²SCAN": {"+1": 11, "−1": 1}, "HSE06": {"+1": 10, "−1": 2}, "DD-PBE0": {"+1": 8, "−1": 4}, "HISS": {"+1": 7, "−1": 5}, "HSE06, relaxed": {"+1": 9, "−1": 2}}, "sites_whose_lowest_way_out_found_in_r²SCAN_is_to_ionise,_by_charge": {"+1": 1}, "the level (+1/−1) from the conduction edge, in eV": {"sites": 11, "mean": {"r²SCAN": 0.6, "HSE06": 0.44, "DD-PBE0": 0.09, "HISS": 0.12, "HSE06, relaxed": 0.38}, "standard_deviation": {"r²SCAN": 0.32, "HSE06": 0.32, "DD-PBE0": 0.32, "HISS": 0.37, "HSE06, relaxed": 0.31}, "least": {"r²SCAN": -0.04, "HSE06": -0.22, "DD-PBE0": -0.59, "HISS": -0.67, "HSE06, relaxed": -0.27}, "most": {"r²SCAN": 0.94, "HSE06": 0.78, "DD-PBE0": 0.43, "HISS": 0.52, "HSE06, relaxed": 0.73}, "note": "At 5 of those 11 sites it rests on a form that is shallow in r²SCAN, with a filled level over the conduction edge or within 0.3 eV of it, and half or more of such forms ionised in a larger cell of an In–Ga–Zn oxide."}, "the level (+1/−1) from the conduction edge once each charge has made the most downhill of its lowest few hops, if any, in eV": {"sites": 12, "mean": {"r²SCAN": 0.85, "HSE06": 0.72, "DD-PBE0": 0.36, "HISS": 0.36, "HSE06, relaxed": 0.66}, "standard_deviation": {"r²SCAN": 0.25, "HSE06": 0.25, "DD-PBE0": 0.25, "HISS": 0.29, "HSE06, relaxed": 0.24}, "least": {"r²SCAN": 0.37, "HSE06": 0.28, "DD-PBE0": -0.08, "HISS": -0.17, "HSE06, relaxed": 0.23}, "most": {"r²SCAN": 1.13, "HSE06": 1.02, "DD-PBE0": 0.68, "HISS": 0.73, "HSE06, relaxed": 0.94}, "note": "At 5 of those 12 sites it rests on a form that is shallow in r²SCAN, with a filled level over the conduction edge or within 0.3 eV of it, and half or more of such forms ionised in a larger cell of an In–Ga–Zn oxide."}, "the formation energy at charge +1, in eV": {"sites": 11, "mean": {"r²SCAN": 2.96, "HSE06": 2.96, "DD-PBE0": 3.34, "HISS": 3.61, "HSE06, relaxed": 3.01}, "standard_deviation": {"r²SCAN": 0.51, "HSE06": 0.53, "DD-PBE0": 0.54, "HISS": 0.58, "HSE06, relaxed": 0.53}, "least": {"r²SCAN": 2.17, "HSE06": 2.1, "DD-PBE0": 2.47, "HISS": 2.68, "HSE06, relaxed": 2.15}, "most": {"r²SCAN": 3.71, "HSE06": 3.74, "DD-PBE0": 4.12, "HISS": 4.38, "HSE06, relaxed": 3.79}}, "the formation energy at charge −1, in eV": {"sites": 12, "mean": {"r²SCAN": 4.2, "HSE06": 3.89, "DD-PBE0": 3.56, "HISS": 3.9, "HSE06, relaxed": 3.82}, "standard_deviation": {"r²SCAN": 0.56, "HSE06": 0.54, "DD-PBE0": 0.55, "HISS": 0.6, "HSE06, relaxed": 0.54}, "least": {"r²SCAN": 3.34, "HSE06": 3.09, "DD-PBE0": 2.77, "HISS": 3.05, "HSE06, relaxed": 3.04}, "most": {"r²SCAN": 4.99, "HSE06": 4.7, "DD-PBE0": 4.38, "HISS": 4.76, "HSE06, relaxed": 4.64}, "note": "At 5 of those 12 sites it rests on a form that is shallow in r²SCAN, with a filled level over the conduction edge or within 0.3 eV of it, and half or more of such forms ionised in a larger cell of an In–Ga–Zn oxide."}, "the trapped electrons' Kohn–Sham level, where it's the highest filled one, at charge −1, from the conduction edge, in eV": {"sites": 12, "mean": {"r²SCAN": -0.31, "HSE06": -0.94, "DD-PBE0": -1.7, "HISS": -1.51, "HSE06, relaxed": -1.04}, "standard_deviation": {"r²SCAN": 0.39, "HSE06": 0.51, "DD-PBE0": 0.53, "HISS": 0.61, "HSE06, relaxed": 0.43}, "least": {"r²SCAN": -0.85, "HSE06": -1.64, "DD-PBE0": -2.42, "HISS": -2.34, "HSE06, relaxed": -1.7}, "most": {"r²SCAN": 0.38, "HSE06": 0.03, "DD-PBE0": -0.66, "HISS": -0.26, "HSE06, relaxed": -0.38}, "note": "It leaves out any site whose level is buried in the valence band in one of these methods, and so may be too shallow. At 5 of those 12 sites it rests on a form that is shallow in r²SCAN, with a filled level over the conduction edge or within 0.3 eV of it, and half or more of such forms ionised in a larger cell of an In–Ga–Zn oxide."}, "the energy of filling the same site's vacancy from H₂, from charge 0 to +1, for each H and with electrons at the conduction edge, in eV": {"sites": 11, "mean": {"r²SCAN": -0.3, "HSE06": -0.1, "DD-PBE0": 0.23, "HISS": 0.09, "HSE06, relaxed": -0.05}, "standard_deviation": {"r²SCAN": 0.41, "HSE06": 0.42, "DD-PBE0": 0.43, "HISS": 0.46, "HSE06, relaxed": 0.42}, "least": {"r²SCAN": -1.04, "HSE06": -0.92, "DD-PBE0": -0.62, "HISS": -0.83, "HSE06, relaxed": -0.84}, "most": {"r²SCAN": 0.5, "HSE06": 0.66, "DD-PBE0": 1.01, "HISS": 0.91, "HSE06, relaxed": 0.71}}, "the energy of filling the same site's vacancy from H₂, from charge +2 to +1, for each H and with electrons at the conduction edge, in eV": {"sites": 10, "mean": {"r²SCAN": -0.24, "HSE06": -0.43, "DD-PBE0": -0.81, "HISS": -0.91, "HSE06, relaxed": -0.48}, "standard_deviation": {"r²SCAN": 0.33, "HSE06": 0.35, "DD-PBE0": 0.35, "HISS": 0.37, "HSE06, relaxed": 0.35}, "least": {"r²SCAN": -0.95, "HSE06": -1.12, "DD-PBE0": -1.5, "HISS": -1.6, "HSE06, relaxed": -1.18}, "most": {"r²SCAN": 0.13, "HSE06": 0.0, "DD-PBE0": -0.36, "HISS": -0.37, "HSE06, relaxed": -0.06}}, "the barrier of the lowest hop found at charge +1 (H moves among the metals), in eV": {"sites": 4, "mean": {"r²SCAN": 1.08, "HSE06": 1.16, "DD-PBE0": 1.17, "HISS": 1.33, "HSE06, relaxed": 1.16}, "standard_deviation": {"r²SCAN": 0.39, "HSE06": 0.46, "DD-PBE0": 0.48, "HISS": 0.56, "HSE06, relaxed": 0.46}, "least": {"r²SCAN": 0.49, "HSE06": 0.49, "DD-PBE0": 0.48, "HISS": 0.56, "HSE06, relaxed": 0.49}, "most": {"r²SCAN": 1.29, "HSE06": 1.53, "DD-PBE0": 1.56, "HISS": 1.87, "HSE06, relaxed": 1.54}}, "log10 of the rate per second of the lowest hop found at charge +1 (H moves among the metals), at 100 °C": {"sites": 4, "mean": {"r²SCAN": -1.1, "HSE06": -2.1, "DD-PBE0": -2.3, "HISS": -4.4, "HSE06, relaxed": -2.1}, "standard_deviation": {"r²SCAN": 4.5, "HSE06": 5.7, "DD-PBE0": 5.9, "HISS": 7.1, "HSE06, relaxed": 5.7}}, "log10 of the rate per second of the lowest hop found at charge +1 (H moves among the metals), at 250 °C": {"sites": 4, "mean": {"r²SCAN": 2.9, "HSE06": 2.2, "DD-PBE0": 2.1, "HISS": 0.6, "HSE06, relaxed": 2.2}, "standard_deviation": {"r²SCAN": 3.0, "HSE06": 4.0, "DD-PBE0": 4.1, "HISS": 5.0, "HSE06, relaxed": 4.0}}, "log10 of the rate per second of the lowest hop found at charge +1 (H moves among the metals), at 400 °C": {"sites": 4, "mean": {"r²SCAN": 5.1, "HSE06": 4.6, "DD-PBE0": 4.5, "HISS": 3.4, "HSE06, relaxed": 4.6}, "standard_deviation": {"r²SCAN": 2.2, "HSE06": 3.0, "DD-PBE0": 3.1, "HISS": 3.8, "HSE06, relaxed": 3.0}}, "the barrier of the lowest hop found at charge +1 (from H on metal to a hydroxyl), in eV": {"sites": 11, "mean": {"r²SCAN": 0.9, "HSE06": 0.94, "DD-PBE0": 0.96, "HISS": 1.14, "HSE06, relaxed": 0.93}, "standard_deviation": {"r²SCAN": 0.37, "HSE06": 0.37, "DD-PBE0": 0.38, "HISS": 0.39, "HSE06, relaxed": 0.37}, "least": {"r²SCAN": 0.36, "HSE06": 0.49, "DD-PBE0": 0.52, "HISS": 0.7, "HSE06, relaxed": 0.51}, "most": {"r²SCAN": 1.49, "HSE06": 1.52, "DD-PBE0": 1.55, "HISS": 1.76, "HSE06, relaxed": 1.52}, "note": "In r²SCAN the defect would probably ionise first at 1 of them."}, "log10 of the rate per second of the lowest hop found at charge +1 (from H on metal to a hydroxyl), at 100 °C": {"sites": 11, "mean": {"r²SCAN": 2.3, "HSE06": 1.7, "DD-PBE0": 1.4, "HISS": -1.0, "HSE06, relaxed": 1.8}, "standard_deviation": {"r²SCAN": 4.9, "HSE06": 4.8, "DD-PBE0": 4.8, "HISS": 4.9, "HSE06, relaxed": 4.8}}, "log10 of the rate per second of the lowest hop found at charge +1 (from H on metal to a hydroxyl), at 250 °C": {"sites": 11, "mean": {"r²SCAN": 5.4, "HSE06": 5.0, "DD-PBE0": 4.8, "HISS": 3.0, "HSE06, relaxed": 5.0}, "standard_deviation": {"r²SCAN": 3.5, "HSE06": 3.5, "DD-PBE0": 3.5, "HISS": 3.5, "HSE06, relaxed": 3.4}}, "log10 of the rate per second of the lowest hop found at charge +1 (from H on metal to a hydroxyl), at 400 °C": {"sites": 11, "mean": {"r²SCAN": 7.1, "HSE06": 6.9, "DD-PBE0": 6.7, "HISS": 5.3, "HSE06, relaxed": 6.9}, "standard_deviation": {"r²SCAN": 2.7, "HSE06": 2.7, "DD-PBE0": 2.7, "HISS": 2.7, "HSE06, relaxed": 2.7}}}